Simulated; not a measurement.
{"fragment": "WBr5", "formula": "WBr5", "covered_by": "Br*, 7 in the cell, or 5.6 a nm²", "face": "tetragonal WSi₂(112)", "about": "Part of a network of reactions for the thermal atomic layer deposition of WSi2 on itself. The slab was cut from the crystal at rev-vdW-DF2's lattice (a = 3.226, c = 7.858 Å), and is 8.4 Å thick, with its lowest 57% of atoms held and Si outermost. In rev-vdW-DF2 it had the lowest surface energy of 19 endings of 9 low-index faces that aren't polar, each in its smallest cell, at chemical potentials midway between those of the film's equilibria with its two neighbouring solids. In rev-vdW-DF2's tests of this slab with Cl, CO and an adatom, a finer k-mesh than the energies' moved an energy of adsorption by up to 0.005 eV (0.3%), a wider cell (where the site was the same) by 0.04 eV (2.4%), and more held layers by 0.09 eV (5.5%), where the percentages are of those energies' mean size. Its outer atoms shift off their symmetric places, in patterns that lie within 0.02 eV a cell of one another. The film is taken to be this form of the crystal, though it may grow in another, or be amorphous.", "method": "Plane-wave PAW DFT in our DFT code. rev-vdW-DF2 made the structures and vibrations, from starts that learned potentials proposed, and r²SCAN+rVV10, optB88-vdW and RPBE are single points on those structures. optB88-vdW is close kin to rev-vdW-DF2, so their agreement shows little. RPBE has no dispersion, so it binds large fragments too weakly, to the slab and to each other. A star marks what is adsorbed. Energies are electronic, with no zero-point energy unless they say so. PET-MAD ran with D3 dispersion. The slab is W24Si60, with its lowest 48 atoms held, in a cell of 1.24 nm² by 30 Å, with a dipole correction. Its k-mesh is 2×2 shifted for structures and 3×3 for energies, which are extrapolated from a Gaussian smearing of 0.2 eV. Each energy had a search for lower electronic states. rev-vdW-DF2's also tested for a magnet, and the other methods have spin only where it found one. In a bond or a structure the slab's atoms are marked (s) and the layer's (l), and z is from the slab's highest atom under the layer alone. Atoms count as bonded within 1.22 times the sum of their covalent radii plus 0.1 Å, and hollows of different stacking aren't told apart. Wavenumbers are with the slab held still, so by the reduced mass the stretch of a bond to one of its atoms is too low, by up to about half where that atom is much the lighter. The layer is held still too, so the stretch of a heavy atom's bond to one of its light atoms can be several times too low. The layer's copies are spectators, and whatever the equation names is added to them. Every structure has that same count, which stay whole on the slab but are arranged anew, and its energy is taken against the layer alone, as its own search arranged it, which needn't be the lowest way. What is added can squeeze the spectators into the rest of a small cell, which can cost more than on a wide face at this coverage. Only a metal atom that is added, bare or in a complex, may bond to spectators, and not if one of its ligands is their like. Any other bond to one counts as another species, and so as another step. Whether such a layer would form, or last at a process's temperature, isn't tested here.", "the_layer_alone_in_rev-vdW-DF2": {"copies_by_their_bonds": {"Br to 1 Si": 6, "Br to 1 Si and 1 W": 1}, "it_rebuilds_the_face": "It moves atoms of the slab by up to about 1.1 Å."}, "known_errors": ["Against 9 binding energies of H, O and small molecules on Ru, Rh and Ir, derived from measurements, the mean absolute error was 0.33 eV (29% of the mean size) in rev-vdW-DF2, 0.49 (43%) in r²SCAN+rVV10, 0.33 (29%) in optB88-vdW and 0.29 (25%) in RPBE. In rev-vdW-DF2, all of them were too strong. RPBE's error is mostly that of NH₃ and two alkanes, which it binds too weakly or not at all. In rev-vdW-DF2, 7 differences between them of over 0.2 eV (0.61 on average) were 25% off, and 100% had the right sign. So rev-vdW-DF2 missed our pass mark (0.2 eV and 25%, with differences under 50% off and 85% right in sign). Trends between faces are barely tested. No measured case had a halogen, a precursor or a large ligand, or was on Mo or a compound.", "In all 26 whole reactions that were checked against tabulated enthalpies (of metal halides, carbonyls and RuO₄), all four methods put the way from the gaseous precursor to the film too far uphill, by a mean 1.6 to 1.9 eV a molecule (47% to 57% of the mean size). Their spread doesn't show this error, and how it's shared among the steps is unknown.", "That check is of clean faces. Among spectators only two values were checked, water's binding among O on Ru and CO's barrier to burning among O on Rh (with 0.44 of a layer, against the measured 0.5), and the mean absolute error was 0.18 eV (20% of the mean size) in rev-vdW-DF2, 0.33 (37%) in r²SCAN+rVV10, 0.18 (21%) in optB88-vdW and 0.27 (30%) in RPBE. These are too few for a pass.", "A lower arrangement may exist. A fragment that is no step's reactant has seldom had such a start.", "Of 161 random states and tops on covered faces, a search twice as long from another seed found one lower by over 0.1 eV for 29 (18%), by 1.12 eV at most, and only a higher one for 25. It found one for 1 of the 2 that had none.", "In 14 random cases with no spin in the narrower cells, VASP's r²SCAN+rVV10 gave the saddles' heights over their two ends within 0.008 eV of this program's on average (1.0% of their mean size), and 0.04 eV at worst."], "search": "The learned potential PET-MAD relaxed 112 starts, and then 96 changes to the lowest. The starts brought the free molecule down onto the layer or into a hole in it, or took its poses from the clean face, so a lower form may lie behind a barrier. Some were set aside, as one of the slab's atoms left its site (8 starts); it bonded to a spectator (6 starts); a spectator rose out of contact with the slab (3 starts). Another learned potential relaxed the lowest again. DFT relaxed 5 of the proposed structures.", "reaction": "WBr5(g) → WBr5*", "its_energy_eV": {"covered": {"rev-vdW-DF2": -0.45, "r²SCAN+rVV10": -0.7, "optB88-vdW": -0.62, "RPBE": 1.25, "range": "1.95 eV, 258% of their mean size (0.25 eV without RPBE)", "signs": "differ, but only by RPBE's"}, "clean": {"rev-vdW-DF2": -3.42, "r²SCAN+rVV10": -3.75, "optB88-vdW": -3.39, "RPBE": -1.75}}, "rise_from_the_clean_face_eV": {"rev-vdW-DF2": 2.97, "r²SCAN+rVV10": 3.05, "optB88-vdW": 2.76, "RPBE": 3.0, "range": "0.29 eV, 10% of their mean size (0.29 eV without RPBE)", "signs": "agree"}, "entrance": "PET-MAD pressed the molecule through the layer onto the slab and lifted it off in several ways, and DFT relaxed only the highest point of the lowest one or two, with the height of its centre held and springs that keep its bonds from stretching far, which can raise it. A point whose layer then moved by over 0.8 Å is passed over, so the easiest way in may be lower. It lay 4.5 Å from the slab, and at 1.58 eV against the free molecule in rev-vdW-DF2. It was still 1.5 Å above the layer there, so that energy probably comes from bending the molecule or rearranging the layer, which weren't told apart. It may be a real cost of getting ready to bind, or may be the search's.", "in_rev-vdW-DF2": {"bonded": "Br to 1 Si", "bonded_on_the_clean_face": "W to 2 Si and 1 W; Br to 1 Si (×4)", "bonds_to_the_slab_Å": {"Br6–Si(s)": [2.47]}, "own_bonds_Å": {"W1–Br2": 2.43, "W1–Br3": 2.4, "W1–Br4": 2.39, "W1–Br5": 2.4, "W1–Br6": 2.67}, "bader_charge_e": -0.3, "bader_charges_e": {"W1": 1.62, "Br2": -0.38, "Br3": -0.35, "Br4": -0.36, "Br5": -0.35, "Br6": -0.49}, "work_function_eV": {"the_layer_alone": 5.41, "with_it": 5.36}, "moment_of_the_cell_μB": 1.49, "to_the_nearest_spectators_Å": ["Br4–Br(l) 3.48", "Br4–Br(l) 3.51", "Br5–Br(l) 3.63"], "structure_Å": "W1 0.00 0.00 4.15; Br2 1.52 -0.18 6.04; Br3 -1.32 1.73 5.17; Br4 1.72 0.55 2.58; Br5 -0.73 -2.28 4.31; Br6 -1.68 0.22 2.08; Si(s) -0.93 0.61 -0.23; Br(l) 3.56 -1.99 1.08; Br(l) 2.99 3.77 2.00; Br(l) 0.25 -3.18 0.94"}, "notes": ["WBr5* is bound differently on the clean face (W to 2 Si and 1 W; Br to 1 Si (×4)), so the two faces' values are of unlike states."], "doubts": ["Some of these results are doubtful; see the notes after them."], "notes_on_the_results": {"doubts": ["WBr5*, with the layer, moves an atom of the slab by about 0.96 Å, so it doesn't simply lie on the face as that was cut."]}, "run_times": ["a search for a fragment's layers with the learned potential PET-MAD (100 atoms): 1,198 s on 16 vCPUs (AMD EPYC).", "anneals by molecular dynamics, and relaxations with a learned potential, and not DFT (91 atoms): 118 s on one shared H100.", "relaxations with a learned potential, and not DFT, 2 runs (91 to 97 atoms): 1 to 2 s each on one shared H100.", "rev-vdW-DF2 relaxation of a slab in our DFT code, 10 runs (91 to 97 atoms): 59 to 306 s each on 16 vCPUs (AMD EPYC, Intel Xeon).", "rev-vdW-DF2 single point on a slab in our DFT code, with a search for lower electronic states, 6 runs (91 to 97 atoms): 33 to 305 s each on 16 vCPUs (AMD EPYC, Intel Xeon).", "a search for a fragment's poses with the learned potential PET-MAD (90 atoms): 1,563 s on 16 vCPUs (Intel Xeon).", "a search for a fragment's poses among spectators with the learned potential PET-MAD (97 atoms): 1,669 s on 16 vCPUs (Intel Xeon).", "r²SCAN+rVV10 single point on a slab in our DFT code, with a search for lower electronic states, 3 runs (91 to 97 atoms): 139 to 1,201 s each on 16 vCPUs (AMD EPYC, Intel Xeon).", "optB88-vdW single point on a slab in our DFT code, with a search for lower electronic states, 3 runs (91 to 97 atoms): 52 to 371 s each on 16 vCPUs (AMD EPYC, Intel Xeon).", "RPBE single point on a slab in our DFT code, with a search for lower electronic states, 3 runs (91 to 97 atoms): 25 to 271 s each on 16 vCPUs (AMD EPYC, Intel Xeon).", "rev-vdW-DF2 force constants of an adsorbate by finite differences in our DFT code (97 atoms): 693 s on 16 vCPUs (AMD EPYC).", "rev-vdW-DF2 relaxation with a molecule's height held in our DFT code, with the learned potential PET-MAD choosing the steps, 2 runs (97 atoms): 838 to 1,005 s each on 16 vCPUs (Intel Xeon)."]}